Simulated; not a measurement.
{"formula": "CaPtGe2", "space_group": "Cmcm", "property": "orbital make-up of the electronic states", "method": {"name": "r²SCAN, with Löwdin's projections of the states", "program": "our DFT code", "known_error": "In our tests on 61 crystals, our DFT code and VASP agreed within 0.05 eV on a centre and 1 point on a share nine times in ten, but another choice of orbitals often changes a share by 10 to 60% of itself, and typically moves a centre by 0.1 eV, or by 0.3 for an early metal's d and 0.7 for a metal's p."}, "notes": ["Our DFT code projects the states on free atoms' orbitals, made orthogonal by Löwdin's method, and our own script averages over energy, so counts and shares are approximate.", "A shell's centre is the mean energy of the middle 80% of its filled states, over all its element's atoms, and its marks are the means around their 10% and 90% points. Its count includes its share of the bonds, so a formally empty shell has one too.", "Energies are from the Fermi level, and states are counted down to −12 eV, or −17 for Ge 4s and Ge 4p. A shell may have gaps between its marks, so its centre is a mean and needn't be a level. Weight in a distant band can pull a mark far out, and the centre too.", "Densities of states are of both spins, and are converged to about 5%, except beside narrow peaks and in dips. Those at the Fermi level are averaged over about 0.1 eV, so beside a steep edge they take in its tail.", "The rest of the states lies in shells that aren't named, such as most elements' outer s, or in no orbital, as between the atoms. Most metals' empty p shells aren't projected on, so their neighbours' counts and shares take in part of that weight.", "The empty d shell of Ca is projected on for the shares, and not for the counts.", "The d shell of Ca is wide enough to take in part of the neighbours' states, so its weight at the Fermi level can be too high.", "These states are calculated without spin–orbit coupling, which would split Pt 5d."], "values": {"filled_shells": {"Pt 5d": {"electrons_per_atom": 9.0, "centre_eV": -4.02, "lower_mark_eV": -5.8, "upper_mark_eV": -2.1}, "Ge 4s": {"electrons_per_atom": 1.5, "centre_eV": -8.8, "lower_mark_eV": -11.2, "upper_mark_eV": -2.8}, "Ge 4p": {"electrons_per_atom": 3.0, "centre_eV": -3.33, "lower_mark_eV": -7.2, "upper_mark_eV": -0.7}}, "states_at_the_fermi_level_per_eV_per_atom": 0.3, "mean_states_per_eV_per_atom_in_ranges_from_the_fermi_level": {"−1.5 to 0 eV": 0.43, "−0.3 to 0 eV": 0.27, "0 to 0.3 eV": 0.28, "0 to 1.5 eV": 0.29}, "shares_at_the_fermi_level_percent": {"Ge 4p": 49, "Ca 3d": 19, "Pt 5d": 17, "Ge 4s": 6, "the rest": 9}, "states_at_the_fermi_level_per_eV_per_atom_of_its_element": {"Ca 3d": 0.22, "Pt 5d": 0.2, "Ge 4s": 0.035, "Ge 4p": 0.29}}, "structure": {"cell": {"a": 4.446, "b": 15.975, "c": 8.866}, "sites": [["Ca", "4a", 0, 0, 0], ["Ca", "4c", 0, 0.2012, 0.25], ["Pt", "8f", 0, 0.3511, 0.4993], ["Ge", "4c", 0, 0.4211, 0.25], ["Ge", "4c", 0, 0.5738, 0.25], ["Ge", "8f", 0, 0.1967, 0.6017]], "relaxed_in": "r²SCAN", "starting_structure": "a calculated one from the Open Quantum Materials Database"}, "ground_state": {"method": "r²SCAN", "program": "our DFT code", "energy_above_hull_meV_per_atom": 0, "magnetic_order": "none"}, "notes_on_the_results": {"notes": ["Within 1.5 eV of the Fermi level the density of states, per eV and atom and averaged over about 0.1 eV, is highest (0.60) at the lower end of that range. Within 1.5 eV of the Fermi level it is lowest (0.26) at +0.30 eV."]}, "run_times": {"this_property": ["Our DFT code, r²SCAN single point with density of states, 2 runs (16 atoms, 256 k-points, 1,800-point k-mesh for the density of states): 66 to 76 s each on 16 vCPUs (AMD EPYC).", "Of these, the runs added for the analysis of the shells (methods run: r²SCAN) used 20 vCPU-minutes.", "Of these, the runs added for the analysis of the Fermi level (methods run: r²SCAN) used 18 vCPU-minutes.", "A calculation may also rest on runs that weren't added for it."]}}